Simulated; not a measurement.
{"formula": "La4C5", "space_group": "Pbam", "property": "relaxed structure and formation energy", "method": {"name": "r²SCAN", "program": "dft", "known_error": "On alloys and other crystals with few anions or none in our tests, it missed measured formation enthalpies by 0.05 eV per atom and volumes by 1.5% on average. Its competing phases and elements may have used any of our builds. Put on one zero, their energies agreed within 0.13 meV per atom in nine of ten, but about one magnetic run in fifty ended in another state."}, "notes": ["A learned potential took the relaxation's first steps, and DFT finished it. No distortion of lower symmetry was looked for, except any that an order of spins or orbitals brings, so the crystal may be unstable against one.", "The hull is built from a list of measured and predicted phases of these elements, in the same method. Most of those were relaxed by a learned potential and then loosely by DFT, which in a few left the potential's cell as it was.", "The states at the Fermi level are averaged over about 0.1 eV.", "A label such as La1 counts that element's sites, in the structure's order.", "Our list of phases has no other structure of this formula, so none was compared."], "structure": {"cell": {"a": 7.048, "b": 12.71, "c": 3.987}, "sites": [["La", "4g", 0.1119, 0.1979, 0], ["La", "4h", 0.2495, 0.9598, 0.5], ["C", "2a", 0, 0, 0], ["C", "4h", 0.0954, 0.6653, 0.5], ["C", "4h", 0.1371, 0.7656, 0.5]], "relaxed_in": "r²SCAN", "before_relaxation": {"source": "a guess, made by putting other elements into another crystal's structure, and relaxing or resizing it with learned potentials", "space_group": "Pbam", "cell": {"a": 7.061, "b": 12.688, "c": 3.948}, "sites": [["La", "4g", 0.1131, 0.1995, 0], ["La", "4h", 0.2454, 0.9571, 0.5], ["C", "2a", 0, 0, 0], ["C", "4h", 0.0941, 0.6598, 0.5], ["C", "4h", 0.1362, 0.7602, 0.5]]}}, "values": {"formation_energy_eV_per_atom": -0.298, "energy_above_hull_meV_per_atom": 4, "cohesive_energy_eV_per_atom": 6.28, "band_gap_eV": 0.0, "states_at_fermi_level_per_eV_per_atom": 0.46, "unenhanced_sommerfeld_coefficient_mJ_per_K2_per_mol_of_atoms": 1.07, "density_g_per_cm3": 5.73, "volume_Å3_per_atom": 19.84, "magnetic_order": "none", "dimensions_of_bonding": 3, "is_polar": false, "nearest_neighbours_Å": {"C–C": 1.31, "La–C": 2.59}, "neighbours": {"La1": "9 C at 2.64 to 3.02 Å and 10 La at 3.75 to 4.00 Å", "La2": "5 C at 2.59 to 2.91 Å and 10 La at 3.66 to 4.00 Å", "C1": "6 La (2 at 2.64 and 4 at 2.71 Å)", "C2": "1 C at 1.31 Å and 6 La at 2.83 to 3.02 Å", "C3": "1 C at 1.31 Å and 5 La (1 at 2.59, 2 at 2.70 and 2 at 2.80 Å)"}, "lowest_mixture_of_other_formulas": [{"formula": "LaC", "space_group": "P-1", "share_of_atoms": 0.593, "formation_energy_eV_per_atom": -0.287, "structure_is_from": "Alexandria"}, {"formula": "La4C7", "space_group": "P2_1/c", "share_of_atoms": 0.407, "formation_energy_eV_per_atom": -0.325, "structure_is_by_analogy": true}], "energy_above_that_mixture_meV_per_atom": 4}, "notes_on_the_results": {"notes": ["Through its 9 C, La1 shares faces with 4 La, edges with 10 La, and corners with 5 La. Through its 5 C, La2 shares edges with 8 La, and corners with 8 La (La–C–La 95 to 180°).", "The formation energy is relative to double hcp La and graphite.", "The relaxed crystal is itself among the listed phases, one built by analogy with a form of Tb₄C₅.", "No lower state came from starting with parallel or opposed spins."]}, "run_times": {"relaxation_and_ground_state": ["The learned potential PET-MAD, first guess at the structure, which DFT may not use (18 atoms): 17 s on 4 vCPUs (Intel Xeon).", "r²SCAN single point, 2 runs (18 atoms): 20 s (135 k-points, light settings) and 30 s (24 k-points, spin-polarised) on 4 vCPUs (AMD EPYC).", "r²SCAN single point, 9 runs (18 atoms): from 13 s to 23 s (both of those: 135 k-points, spin-polarised, light settings) on 16 vCPUs (AMD EPYC), summing to 2.4 min.", "r²SCAN relaxation (18 atoms, 112 k-points, 6 steps): 19 s on 16 vCPUs (AMD EPYC).", "r²SCAN single point with band energies (18 atoms, 150 k-points, bands at 147 k-points): 21 s on 16 vCPUs (AMD EPYC).", "Together these used 53 vCPU-minutes."]}}